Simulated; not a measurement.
{"formula": "Y2SiO5", "space_group": "C2/c", "property": "point defect", "of": {"defect": "interstitial Y"}, "method": {"name": "r²SCAN supercell at one k-point, searched from several starting structures in PBEsol, relaxed in VASP, given its energies by single points in our DFT code, corrected for its size, and set against HSE06's band edges, with VASP's changes of energy in a larger supercell of 192 atoms", "program": "VASP 6.6.1 for the supercells' structures, with our DFT code for their energies, our DFT code for the band edges and the permittivity, and pydefect 0.10.1 for the correction", "known_error": "This sort of defect wasn't checked systematically, but donors' levels deeper than 0.1 eV were 0.4 eV from measured ones on average, and anion vacancies' 0.6 eV; formation energies were 0.5 eV off for Schottky and Frenkel pairs, nearly all in halides, and a like calculation of neutral oxygen vacancies was 0.8 eV off; those tests had no larger supercell. All those tests but the oxygen vacancies' had VASP's energies for the supercells, and not our DFT code's. The cells weren't relaxed again in our DFT code, which would usually change the energies only slightly. A capture's relaxation and emission peak are more sensitive to that."}, "notes": ["Charges from +3 to +1 were calculated, in a supercell of 96 atoms whose images lie 10.4 Å apart. There, at one mean-value k-point, away from Γ, VASP relaxed 32 defect structures with PBEsol, and then, with r²SCAN, the best at each charge that the defect held. A relaxation stops, often at its first step in the second functional, once it is predicted to gain under 4 meV more in the first or 8 meV in the second, and that gain is counted. One that runs out of steps may have up to 50 meV left. The size correction (after Kumagai and Oba) uses a static permittivity of 10.0 to 12.0 by axis.", "The remaining notes are on the crystal's structure and ground state.", "The gap in r²SCAN is typically 20 to 30% too narrow, by our tests."], "caution": "Some of these results are doubtful; see the notes after them.", "values": {"host_band_gap_eV": 6.51, "stable_charges": [3, 2, 1, 0], "further_charges_may_be_stable": true, "transition_levels": [{"charges": "+3/+2", "above_valence_band_eV": 4.86, "below_conduction_band_eV": 1.65}, {"charges": "+2/+1", "above_valence_band_eV": 5.17, "below_conduction_band_eV": 1.33}, {"charges": "+1/0", "above_valence_band_eV": null, "below_conduction_band_eV": null}], "formation_energy_with_fermi_level_at_valence_band_top_eV": {"+3": -8.43, "+2": -3.57, "+1": 1.6, "0": null}, "formation_energy_with_fermi_level_in_mid_gap_eV": 1.34, "growth_for_these_energies": {"favours_the_defect": "most", "chemical_potentials_from_elements_at_0_K_eV": {"Y": -2.26}, "in_equilibrium_with": ["elemental Si", "solid Y₂O₃ from the Materials Project"]}, "opposite_growth": {"chemical_potentials_from_elements_at_0_K_eV": {"Y": -8.32}, "in_equilibrium_with": ["O₂ gas at 1000 K and 1 bar", "solid Y₂Si₂O₇ from the Materials Project"], "adds_to_formation_energy_eV": 6.05}, "unpaired_electrons": {"+3": 0, "+2": 1, "+1": 0}, "capture_of_a_carrier": {"charge_before": 2, "captures": "hole", "zero_phonon_line_eV": 4.86, "relaxation_energy_eV": 1.53, "mean_phonon_energy_meV": null, "huang_rhys_factor": null, "classical_barrier_to_nonradiative_capture_eV": null, "emission_peak_if_radiative_eV": 3.32, "emission_width_at_300_K_eV": 0.75}}, "structure": {"cell": {"a": 14.431, "b": 6.739, "c": 10.426, "beta": 122.2}, "sites": [["Y", "8f", 0.0367, 0.2446, 0.4653], ["Y", "8f", 0.1416, 0.1234, 0.8352], ["Si", "8f", 0.1814, 0.4094, 0.3075], ["O", "8f", 0.0178, 0.0954, 0.8974], ["O", "8f", 0.0898, 0.4978, 0.1415], ["O", "8f", 0.1191, 0.2133, 0.3206], ["O", "8f", 0.2036, 0.1466, 0.6751], ["O", "8f", 0.2005, 0.4319, 0.9371]], "relaxed_in": "r²SCAN", "starting_structure": "a measured one from the Crystallography Open Database"}, "ground_state": {"method": "r²SCAN", "program": "our DFT code", "energy_above_hull_meV_per_atom": 0, "magnetic_order": "none"}, "notes_on_the_results": {"notes": ["Aligned by the mean electrostatic potential, HSE06's valence-band top lies 0.76 eV below r²SCAN's, and its conduction-band bottom 0.29 eV above r²SCAN's, whose gap is 5.45 eV with the supercell's settings. Unless it is said below, a deep level stays put while those edges move, so its depth changes by that edge's shift.", "The formation energies and levels are from single points in our DFT code with r²SCAN, at the same k-point, on the structures that VASP relaxed: the perfect cell's and the defect's at charges of +3, +2 and +1. The elements' energies are our DFT code's too, as the chemical potentials are. The structures, the spins, the orbitals that decide which states count, the band masses, the changes in the larger supercell and the relaxation that follows a capture are VASP's. So are r²SCAN's own gap and band edges above, and the energy by which the perfect crystal traps a carrier, which therefore compares only roughly with the energies here.", "With r²SCAN, VASP also relaxed the states that are stable or nearly so in a larger supercell, of 192 atoms whose images lie 13.5 Å apart, and corrected them likewise. That changed their energies by −0.08 eV at +3, +0.06 eV at +2 and +0.06 eV at +1. The results include those changes, while the structures, the relaxation that follows a capture and any other state's energy are the first cell's. Counting from the valence-band top, the first cell alone gave (+3/+2) at 4.72 eV; (+2/+1) at 5.17 eV; (+1/0) not settled. A still larger cell might move (+3/+2) by up to as much again, either way.", "The level (+1/0) isn't settled: at a charge of 0, its electron might trap itself in so polar a crystal, and no distortion that would trap it was calculated. It isn't known whether the defect can turn negative.", "At a charge of +3, it has 6 O at 2.11 to 2.41 Å, and 2 Y atoms have moved 1.1 Å away from it. At a charge of +2, with one unpaired electron and 78% of the atoms' spin on two Y, it has 7 O at 2.21 to 2.65 Å and 1 Si at 2.62 Å. At a charge of +1, it has 7 O at 2.25 to 2.65 Å and 1 Si at 2.61 Å.", "From its element at 0 K, whatever else that would form, it costs 2.26 eV less.", "At a charge of +2 the defect can capture a hole from the valence-band top, which frees 4.86 eV. The atoms then rearrange, by 50.7 amu^½ Å in mass-weighted distance, and give 1.53 eV to phonons, so the emission peaks at 3.32 eV. Of that relaxation, 0.45 eV is the correction for the cell's size, mostly for the ions' polarisation beyond it. The motion and its forces are only those within the cell. An atom moves by 1.5 Å or more, so that distance is too long if a like site lies nearer. By the forces that set off that motion, the phonons' mean energy is 49 meV, and so the Huang–Rhys factor is 31. That makes the band 0.64 eV wide at half its height in the cold, and 0.75 eV at 300 K. The two states' parabolas cross 1.8 eV up, which is the classical barrier to capture without light. Any error in HSE06's gap passes into these energies. One pair of parabolas doesn't describe so long a move, so the phonons' energy, the Huang–Rhys factor and the barrier can't be trusted. The hole is taken from its band's edge, though by this method it first traps itself in this crystal, by 0.97 eV, which would lower the zero-phonon line by as much. In our tests in GaN, this method's emission peaks were 0.15 to 0.9 eV too low.", "These further numbers aren't settled. With a calculated band mass of 0.6 free-electron masses, a hydrogen-like model would bind the electron at a charge of 0 by roughly 0.068 eV.", "These numbers aren't settled, and are only for information. With the Fermi level at the valence-band top, the formation energy came out at 8.04 eV or less at a charge of 0. A bound isn't a run's energy, but that of the next charge with a weakly bound carrier added.", "O₂ is taken as no richer than at 1000 K and 1 bar, and all else is at 0 K. With the Fermi level less than 2.81 eV above the valence-band top its energy is below zero, so it would form until it had pushed the Fermi level back.", "The size correction reaches 1.7 eV in the first supercell, so the energy at a charge of +3 is less sure. Each charge's spin was chosen in PBEsol, at a k-point that splits degenerate levels, so a higher one may be the true one. Only its likeliest places were calculated, so a lower one may have been missed. Only the nearest neighbours are listed, so longer bonds may be left out. Where Y has a partly filled d shell, its levels are less sure, since r²SCAN misplaces such a shell. HSE06 often makes so wide a gap too narrow, by a few tenths of an eV or, in the widest, by over 2 eV, so levels may lie further from one edge or both than is given, and one just inside the true gap may be missed. The edges' error also passes into the formation energies of charged states, and of those with a shallow or localised carrier."]}, "run_times": {"this_property": ["Our DFT code, r²SCAN single point, 5 runs: from 17 s (32 atoms, 30 k-points) to 75 s (97 atoms, 1 k-point, spin-polarised, charged cell) on 4 vCPUs (Intel Xeon), summing to 4.3 min.", "Our DFT code, HSE06 single point with band energies (32 atoms, 16 k-points, bands at 4 k-points): 2.1 min on 16 vCPUs (AMD EPYC).", "Our DFT code, r²SCAN single point with band energies (32 atoms, 60 k-points, bands at 4 k-points): 10 s on 16 vCPUs (AMD EPYC).", "Our DFT code, r²SCAN DFPT Γ-point phonons, permittivity and Born charges with their ground state (32 atoms, 30 k-points, further k-points of its own for the field's response): 86 s on 16 vCPUs (AMD EPYC).", "pydefect, finite-size charge corrections, 41 runs: 1 to 3 s each on 4 vCPUs, summing to 86 s.", "Its runs, timed or not, include those on the perfect crystal, and any on an element, but not those behind its hull of competing phases."]}}